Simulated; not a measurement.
{"formula": "LaRhPd2Al4", "space_group": "R-3m", "property": "optical response and colour of a metal", "method": {"name": "r²SCAN", "program": "dft", "known_error": "In our tests on 21 metals, its reflectance near 633 nm missed the measured one by 4 percentage points in the median, but by 19 to 28 in copper, TiN and AuAl₂, and in an earlier test by 38 in VN."}, "notes": ["The spectrum is that of independent particles, without local fields or spin–orbit coupling. The free electrons' damping isn't calculated, but taken as 0.1 eV. The transitions between bands are smeared by 0.1 eV, and their lifetimes, which would smooth peaks and dips, are left out.", "A reflectance is a flat surface's at normal incidence, and the colour is that of its mirror reflection in daylight. They and ε are means over polarisations. The film is free-standing and has that mean ε, and the sunlight is AM1.5G. The sphere is far smaller than the wavelength, and a value for a range is a mean over photon energy.", "r²SCAN misplaces the f levels of La, so the transitions from or to them are unreliable.", "The lowest plasmon is taken as the first energy at which ε₁ rises through zero with an ε₂ under 2, or under 5 if that zero is sharp. The strongest peak of energy loss can lie far higher. Over 8 eV ε₁ often grazes zero, so the plasmon can be many eV wide, and another zero could have counted. Its energy hasn't been tested against measurement."], "values": {"unscreened_plasma_energy_of_free_electrons_eV": 4.31, "least_unscreened_plasma_energy_over_polarisations_eV": 3.08, "polarisation_of_plasmon_and_onset": "across c", "lowest_plasmon_eV": 15.16, "interband_onset_eV": null, "reflectance_percent": {"450 nm": 40, "550 nm": 49, "633 nm": 54, "650 nm": 55}, "permittivity_at_633_nm": {"ε1": -3.6, "ε2": 13}, "interband_ε2": {"0.5 eV": 59, "0.75 eV": 56, "1 eV": 28, "1.25 eV": 23, "1.5 eV": 18, "2 eV": 12, "3 eV": 9.3, "5 eV": 7.8}, "plasmonic_quality_−ε1/ε2_at_633_nm": 0.29, "colour_CIELAB": {"L*": 76, "a*": -1, "b*": 9, "C*": 9}, "sunlight_absorbed_by_an_opaque_piece_percent": 41, "daylight_through_a_10_nm_film_percent": 36, "width_of_hyperbolic_range_eV": 0.0, "absorption_of_a_small_sphere_in_water_um2_per_um3": {"400 to 700 nm": 24, "700 to 1350 nm": 6.3}, "mean_interband_ε2_from_800_to_2500_nm": 36}, "structure": {"cell": {"a": 4.239, "c": 27.795}, "sites": [["La", "3a", 0, 0, 0], ["Rh", "3b", 0, 0, 0.5], ["Pd", "6c", 0, 0, 0.2296], ["Al", "6c", 0, 0, 0.1352], ["Al", "6c", 0, 0, 0.4088]], "relaxed_in": "r²SCAN", "starting_structure": "a calculated one from the Alexandria database"}, "ground_state": {"method": "r²SCAN", "program": "dft", "energy_above_hull_meV_per_atom": 89, "magnetic_order": "none"}, "notes_on_the_results": {"notes": ["The free electrons' plasma energy is 4.31 eV (4.8 across c and 3.1 along c). The plasmon is given for light polarised across c, where the crystal conducts best. That polarisation's ε₁ first rises through zero at 2.89 eV, but with an ε₂ of 8.5 that is too damped to count as a plasmon. The lowest zero that is sharp, or has little loss, is the plasmon at 15.16 eV.", "Up to 8 eV, the mean ε₂ of the transitions between bands has local peaks of 63 at 0.6 eV and 8.6 at 4.8 eV. For light polarised across c, the ε₂ of the transitions between bands is already over 1 at 0.3 eV, the lowest energy that is looked at, so no onset is given. A clear window, in which it stays under 1 just above the plasmon, is looked for only where the plasmon lies under 5 eV.", "At 633 nm, by axis, ε is −5.5 + 12i across c and 0.11 + 14i along c. Depending on the polarisation, it reflects 57% across c and 48% along c, a contrast of 9 points.", "Between 0.5 and 5 eV, a small sphere of it in water absorbs with its most prominent peak at 3.36 eV, where its cross-section for each volume is 44 μm² per μm³ and ε is −1.2 + 6.7i for the polarisation that absorbs most. By 5 eV that cross-section has risen further, to 55. The sphere's plasmon needs ε₁ near −3.5 and a small ε₂.", "From 3.01 eV to 3.51 eV, ε₁ is negative for one polarisation and positive for another, and that is the widest of several such stretches. But to count as hyperbolic it has to be larger in size than ε₂ in both, and no such range is 0.05 eV wide. Within that stretch it comes nearest at 3.34 eV, where ε is −1.4 + 6.9i across c and 1.4 + 6.3i along c."]}, "run_times": {"this_property": ["r²SCAN single point with independent-particle optics (8 atoms, 400 k-points, 109 bands, k·p interpolation between the k-points): 64 s on 4 vCPUs (AMD EPYC)."]}}